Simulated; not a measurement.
{"formula": "Rb2HfGe3O9", "space_group": "P6_3/m", "property": "spin–orbit splittings at the band edges", "method": {"name": "r²SCAN with spin–orbit coupling", "program": "dft", "known_error": "In our tests on 11 semiconductors with no atom heavier than tellurium, r²SCAN's split-off energies were typically 5% under the measured ones (in Carrier and Wei, arXiv:cond-mat/0403409), while its gaps are usually too narrow, and its spin splittings have had only one test against measurement (Sakano et al., arXiv:1205.3005)."}, "notes": ["The bands, and so the gap, were made self-consistent with spin–orbit coupling, with no atom moved.", "The crystal has an inversion, which with time reversal keeps every level twofold, so no band's spins are split.", "The remaining notes are on the crystal's structure and ground state.", "The gap in r²SCAN is typically 20 to 30% too narrow, by our tests."], "values": {"r²SCAN_gap_without_the_coupling_eV": 4.41, "r²SCAN_gap_with_the_coupling_eV": 4.41, "valence_top_at": "M", "conduction_bottom_at": "Γ", "valence_spin_splitting_meV": 0, "valence_spin_splitting_coefficient_α_eV_Å": 0, "conduction_spin_splitting_meV": 0, "conduction_spin_splitting_coefficient_α_eV_Å": 0}, "structure": {"cell": {"a": 7.193, "c": 10.639}, "sites": [["Rb", "4f", "1/3", "2/3", 0.057], ["Hf", "2b", 0, 0, 0], ["Ge", "6h", 0.3753, 0.1271, 0.25], ["O", "6h", 0.4807, 0.4081, 0.25], ["O", "12i", 0.0167, 0.7716, 0.6108]], "relaxed_in": "r²SCAN", "starting_structure": "a guess, made by putting other elements into another crystal's structure, and relaxing or resizing it with learned potentials"}, "ground_state": {"method": "r²SCAN", "program": "dft", "energy_above_hull_meV_per_atom": 0, "magnetic_order": "none"}, "notes_on_the_results": {"notes": ["Without the coupling, neither edge is a threefold level that lies clear of the other bands, so no split-off energy is given."]}, "run_times": {"this_property": ["r²SCAN+SOC single point with band energies (30 atoms, 48 k-points, with a search for the band edges over many further k-points): 32 s on 16 vCPUs (Intel Xeon)."]}}